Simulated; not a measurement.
{"formula": "Ba3Gd4O9", "space_group": "R32", "property": "dielectric response", "method": {"name": "r²SCAN finite displacements for the vibrations and the Born charges, by forces and Berry phases, and HSE06 perturbation theory for the electronic permittivity, at 0 K, in its magnetic order", "program": "dft", "known_error": "In our tests of this method on magnetic insulators in which HSE06 gave a value, most of them with a U, the electronic permittivity was typically 5% from the measured one (12 crystals, whose mean errors reached 10%), and the static one typically 7% (15, many measured at room temperature, whose mean errors reached 21%)."}, "notes": ["Perturbation theory here doesn't take r²SCAN with spin, so the electronic permittivity is HSE06's, on the same structure.", "The indices and the reflectance, at normal incidence, hold well below the gap and above the vibrations, and the polarisability is by Clausius and Mossotti's relation. A single permittivity is a mean over directions, and the single index and the reflectance follow from the mean electronic permittivity. The principal indices are listed lowest first, and the birefringence is their spread.", "Tensors have x along a and y in the plane of a and b, and a Born tensor is that of the atom at its site's listed position, with a row for each direction of the field. An element's sites are numbered in the structure's order.", "The listed frequencies are harmonic, at Γ and transverse, with each degenerate set given once, and a negative one is imaginary. Stability away from Γ wasn't calculated.", "The remaining notes are on the crystal's structure and ground state.", "The gap in r²SCAN is typically 20 to 30% too narrow, by our tests.", "r²SCAN can choose the wrong magnetic order, or give one to a crystal that really has none."], "caution": "Some of these results are doubtful; see the notes after them.", "structure": {"cell": {"a": 6.166, "c": 25.814}, "sites": [["Ba", "3a", 0, 0, 0], ["Ba", "6c", 0, 0, 0.4163], ["Gd", "6c", 0, 0, 0.1557], ["Gd", "6c", 0, 0, 0.2818], ["O", "9d", 0.4266, 0, 0], ["O", "18f", 0.0134, 0.5805, 0.4438]], "relaxed_in": "r²SCAN", "starting_structure": "a calculated one, made by putting other elements into a structure from the Materials Project or the Crystallography Open Database and relaxing it with the learned potential PET-OMat"}, "values": {"static_permittivity": null, "electronic_permittivity": 3.78, "ionic_permittivity": null, "refractive_index": 1.94, "principal_refractive_indices": [1.94, 1.94, 1.953], "birefringence": 0.013, "reflectance_below_the_gap": 0.103, "electronic_polarisability_Å3_per_formula_unit": 32.5, "static_permittivity_tensor": null, "electronic_permittivity_tensor": [[3.76, 0, 0], [0, 3.76, 0], [0, 0, 3.81]], "born_charges_e": [{"site": "Ba1", "mean": 2.74, "tensor": [[2.98, 0, 0], [0, 2.98, 0], [0, 0, 2.27]]}, {"site": "Ba2", "mean": 2.68, "tensor": [[2.84, 0.02, 0], [-0.02, 2.84, 0], [0, 0, 2.35]]}, {"site": "Gd1", "mean": 3.52, "tensor": [[3.36, 0.03, 0], [-0.03, 3.36, 0], [0, 0, 3.85]]}, {"site": "Gd2", "mean": 4.05, "tensor": [[3.82, 0.11, 0], [-0.11, 3.82, 0], [0, 0, 4.5]]}, {"site": "O1", "mean": -2.68, "tensor": [[-2.21, 0, 0], [0, -3.17, -0.57], [0, -0.73, -2.65]]}, {"site": "O2", "mean": -2.53, "tensor": [[-2.82, -0.51, 0.45], [-0.51, -2.16, 0.48], [0.35, 0.51, -2.62]]}], "infrared_active_frequencies_cm-1": [-14, 72, 77, 107, 109, 131, 138, 152, 156, 180, 184, 189, 208, 220, 266, 304, 312, 371, 403, 448, 458, 513, 644], "permittivity_that_each_adds": null, "other_optical_frequencies_cm-1": [97, 125, 186, 216, 255, 354, 587], "highest_polar_longitudinal_frequency_cm-1": 644}, "ground_state": {"method": "r²SCAN", "program": "dft", "energy_above_hull_meV_per_atom": 33, "magnetic_order": "antiferromagnetic", "kind_of_order_is_decided_in_this_method": false}, "notes_on_the_results": {"notes": ["The static permittivity is too unsure to count as a result. A polar vibration, at 14i cm⁻¹, is too near zero to tell whether the crystal would distort, since for such a vibration a real frequency under 20 cm⁻¹ can't be told from an imaginary one. From the electrons and the real vibrations alone, the static permittivity would be 20.0 in the plane of a and b and 18.4 along c, with a mean of 19.5. That leaves out a polar vibration that came out imaginary or at zero, so a real crystal's value may be far higher for a field along that vibration's dipole.", "The lowest optical vibration's kinetic energy is 84% Ba, and the highest one's 99% O.", "By site, the lowest vibration's kinetic energy is 83% Ba1.", "For comparison, the crystal was relaxed again and calculated wholly in PBEsol. Its volume there is 2.5% smaller. Its gap on the k-mesh is then 2.88 eV. That gives a mean electronic permittivity of 4.52 and no firm static one, with the lowest vibration at 23i cm⁻¹. That relaxation, and any run in PBEsol with phonons or Berry phases, count in this record's times, but not in its values.", "The remaining notes are on the crystal's structure and ground state.", "The magnetic order is undecided, since the lowest states are too close to rank with confidence.", "The gap depends on the order: in r²SCAN and on the same k-points, another state, with a net moment of 14.0 μB per formula unit, has a gap that is 0.19 eV narrower."]}, "run_times": {"this_property": ["r²SCAN finite-difference Γ-point phonons with their ground state (16 atoms, 32 k-points, spin-polarised): 3.7 min on 16 vCPUs (AMD EPYC).", "r²SCAN single point with Berry-phase polarisation (16 atoms, 4×4×4 k-mesh, spin-polarised): 54 s on 4 vCPUs (Intel Xeon).", "r²SCAN single point with Berry-phase polarisation, 16 runs (16 atoms, 4×4×4 k-mesh, spin-polarised): 14 to 52 s each on 16 vCPUs, summing to 7.7 min.", "HSE06 single point (16 atoms, 16 k-points, spin-polarised): 26 s on 16 vCPUs (AMD EPYC).", "HSE06 DFPT permittivity and Born charges with their ground state (16 atoms, 16 k-points, further k-points of its own for the field's response, spin-polarised): 3.3 min on 32 vCPUs (Intel Xeon).", "PBEsol single point (16 atoms, 32 k-points, spin-polarised): 16 s on 4 vCPUs (AMD EPYC).", "PBEsol single point (16 atoms, 196 k-points, spin-polarised): 24 s on 16 vCPUs (AMD EPYC).", "PBEsol relaxation (16 atoms, 32 k-points, spin-polarised, 6 steps): 16 s on 16 vCPUs (AMD EPYC).", "PBEsol single point with band energies, 2 runs (16 atoms, 196 k-points, spin-polarised): 24 s (bands at 25 k-points) and 28 s (bands at 51 k-points) on 16 vCPUs (AMD EPYC).", "PBEsol DFPT Γ-point phonons, permittivity and Born charges with their ground state (16 atoms, 108 k-points, further k-points of its own for the field's response, spin-polarised): 5.9 min on 16 vCPUs (Intel Xeon).", "Together these used 7.0 vCPU-hours."]}}